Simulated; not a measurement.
{"formula": "CsLuW2O8", "space_group": "P2/c", "property": "relaxed structure and formation energy", "method": {"name": "r²SCAN", "program": "our DFT code", "known_error": "On oxides and halides in our tests, it missed measured formation enthalpies by 0.07 eV per atom and volumes by 1% on average. Its competing phases and elements may have used any of our builds. Put on one zero, their energies agreed within 0.13 meV per atom in nine of ten, but about one magnetic run in fifty ended in another state."}, "notes": ["The values with spin–orbit coupling rest on a further run, with no atom moved. All the others leave it out. In our tests on six compounds, our DFT code and VASP differed by 0.01 eV per atom on average in the coupling's effect on the formation energy.", "The hull is built from a list of measured and predicted phases of these elements, in the same method. Most of those were relaxed by a learned potential and then loosely by DFT, which in a few left the potential's cell as it was.", "In our tests the cohesive energies of 22 transition metals missed by 0.4 eV per atom on average, and a compound carries its elements' errors in proportion.", "A label such as O1 counts that element's sites, in the structure's order.", "The formation energy is relative to bcc Cs, hcp Lu (ferromagnetic in r²SCAN, unlike the real metal; the moments lower that metal by about 25 meV per Lu atom), bcc W and O₂ molecules.", "In a wide-gap oxide of Ti, V, Nb, Ta, Mo or W, the gap in r²SCAN is typically 0 to 15% below the measured edge of absorption, by our tests."], "caution": "Some of these results are doubtful; see the notes after them.", "structure": {"cell": {"a": 9.58, "b": 5.103, "c": 7.36, "beta": 95.17}, "sites": [["Cs", "2e", 0, 0.0868, 0.25], ["Lu", "2f", 0.5, 0.0211, 0.25], ["W", "4g", 0.3121, 0.482, 0.4987], ["O", "4g", 0.145, 0.3913, 0.9573], ["O", "4g", 0.2959, 0.183, 0.6224], ["O", "4g", 0.3346, 0.3442, 0.2662], ["O", "4g", 0.4496, 0.2535, 0.9754]], "relaxed_in": "r²SCAN", "before_relaxation": {"source": "a measured one from the Crystallography Open Database", "space_group": "P2/c", "cell": {"a": 9.322, "b": 5.132, "c": 7.277, "beta": 95.66}, "sites": [["Cs", "2e", 0, 0.0919, 0.25], ["Lu", "2f", 0.5, 0.0282, 0.25], ["W", "4g", 0.3131, 0.4795, 0.5078], ["O", "4g", 0.1428, 0.3972, 0.942], ["O", "4g", 0.2802, 0.166, 0.6061], ["O", "4g", 0.3348, 0.3651, 0.2675], ["O", "4g", 0.4541, 0.2671, 0.9687]]}}, "values": {"formation_energy_eV_per_atom": -2.74, "energy_above_hull_meV_per_atom": 0, "cohesive_energy_eV_per_atom": 6.38, "band_gap_eV": 3.85, "gap_is_direct": true, "least_direct_gap_eV": 3.85, "density_g_per_cm3": 7.45, "volume_Å3_per_atom": 14.93, "magnetic_order": "none", "formation_energy_with_spin_orbit_eV_per_atom": -2.729, "band_gap_with_spin_orbit_eV": 3.8, "least_direct_gap_with_spin_orbit_eV": 3.8, "dimensions_of_bonding": 3, "is_polar": false, "nearest_neighbours_Å": {"W–O": 1.73, "Lu–O": 2.26, "Cs–O": 3.09}, "neighbours": {"Cs": "12 O at 3.09 to 3.79 Å and 2 Cs at 3.78 Å [2 more O at 4.44 Å]", "Lu": "8 O at 2.26 to 2.36 Å [LuO₈ triangular dodecahedron]", "W": "6 O (4 at 1.73 to 1.90, 1 at 2.15 and 1 at 2.56 Å)", "O1": "1 W at 1.73 Å and 3 Cs (1 at 3.09, 1 at 3.14 and 1 at 3.31 Å)", "O2": "1 W at 1.79 Å, 1 Lu at 2.34 Å and 2 Cs at 3.36 and 3.79 Å", "O3": "2 W at 1.88 and 2.15 Å, 1 Lu at 2.30 Å and 1 Cs at 3.46 Å", "O4": "2 W at 1.90 and 2.56 Å and 2 Lu at 2.26 and 2.36 Å"}, "shortest_distances_of_other_pairs_Å": {"Lu–W": 3.53, "W–W": 3.6, "Lu–Lu": 3.69, "Cs–W": 3.92}, "lowest_mixture_of_other_formulas": [{"formula": "Cs6W11O36", "space_group": "R-3c", "share_of_atoms": 0.552, "formation_energy_eV_per_atom": -2.405}, {"formula": "Lu2WO6", "space_group": "P2/c", "share_of_atoms": 0.375, "formation_energy_eV_per_atom": -3.282, "structure_is_from": "the Materials Project"}, {"formula": "Cs2WO4", "space_group": "Pnma", "share_of_atoms": 0.073, "formation_energy_eV_per_atom": -2.377, "structure_is_from": "the Materials Project"}], "energy_above_that_mixture_meV_per_atom": -8}, "measured": ["The calculation began from the structure of COD 1530890 (Journal of Solid State Chemistry 69, 171, 1987).", "Measured: volume 14.43 Å³/atom (diffraction)."], "notes_on_the_results": {"notes": ["DFT reaches this structure both by itself and after a learned potential has taken the relaxation's first steps. No distortion of lower symmetry was looked for, except any that an order of spins or orbitals brings, so the crystal may be unstable against one.", "Through its 8 O, Lu shares edges with 2 Lu and 6 W, and corners with 2 W. Through its 6 O, W shares edges with 3 Lu and 1 W, and corners with 1 Lu and 2 W (W–O–W 132°). That count leaves out Cs.", "Another structure of this formula, one built by analogy with a form of CsErW₂O₈, in space group C2/c, lies 17 meV per atom above the crystal.", "Not all of this formula's structures in our list were calculated, and another may lie nearer to the crystal in energy than the one that is 17 meV per atom higher.", "The relaxed crystal is itself among the listed phases, and the Materials Project or the COD lists a sample in its space group.", "No moments survive from a start with parallel spins.", "The band gap is direct, at Γ. The valence bands are as high at the zone-boundary point k = (0.5, 0, 0), to within 0.01 eV. Here k is in the reciprocal axes of the conventional cell."]}, "run_times": {"relaxation_and_ground_state": ["The learned potential PET-MAD, first guess at the structure, which DFT may not use (24 atoms): 20 s on 4 vCPUs (AMD EPYC).", "Our DFT code, r²SCAN single point, 3 runs (24 atoms): from 12 s (120 k-points) to 15 s (32 k-points, spin-polarised) on 16 vCPUs (AMD EPYC), summing to 40 s.", "Our DFT code, r²SCAN single point (24 atoms, 18 k-points): 18 s on 4 vCPUs (AMD EPYC).", "Our DFT code, r²SCAN relaxation, 2 runs (24 atoms): 10 s (18 k-points, 6 steps) and 15 s (32 k-points, 7 steps) on 16 vCPUs (AMD EPYC).", "Our DFT code, r²SCAN single point with band energies, 2 runs (24 atoms, 32 k-points): 15 s (bands at 21 k-points) and 17 s (bands at 74 k-points) on 16 vCPUs (AMD EPYC).", "Our DFT code, r²SCAN+SOC single point with band energies (24 atoms, 18 k-points, bands at 13 k-points): 25 s on 16 vCPUs (AMD EPYC).", "Together these used 35 vCPU-minutes."]}}